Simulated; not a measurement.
{"formula": "Y2ZnGa9", "space_group": "P4/mmm", "property": "orbital make-up of the electronic states", "method": {"name": "r²SCAN, with Löwdin's projections of the states", "program": "our DFT code", "known_error": "In our tests on 61 crystals, our DFT code and VASP agreed within 0.05 eV on a centre and 1 point on a share nine times in ten, but another choice of orbitals often changes a share by 10 to 60% of itself, and typically moves a centre by 0.1 eV, or by 0.3 for an early metal's d and 0.7 for a metal's p."}, "notes": ["Our DFT code projects the states on free atoms' orbitals, made orthogonal by Löwdin's method, and our own script averages over energy, so counts and shares are approximate.", "A shell's centre is the mean energy of the middle 80% of its filled states, over all its element's atoms, and its marks are the means around their 10% and 90% points. Its count includes its share of the bonds, so a formally empty shell has one too.", "In our tests against measurement (in arXiv:1505.05245 and arXiv:2007.11150), r²SCAN put the d states of Zn and Cd 1.6 to 3.2 eV too high.", "Energies are from the Fermi level, and states are counted down to −17 eV. A shell may have gaps between its marks, so its centre is a mean and needn't be a level. Weight in a distant band can pull a mark far out, and the centre too.", "Densities of states are of both spins, and are converged to about 5%, except beside narrow peaks and in dips. Those at the Fermi level are averaged over about 0.1 eV, so beside a steep edge they take in its tail.", "The rest of the states lies in shells that aren't named, such as most elements' outer s, or in no orbital, as between the atoms. Most metals' empty p shells aren't projected on, so their neighbours' counts and shares take in part of that weight.", "The d shell of Y is wide enough to take in part of the neighbours' states, so its weight in the filled states and at the Fermi level can be too high."], "values": {"filled_shells": {"Y 4d": {"electrons_per_atom": 2.4, "centre_eV": -2.76, "lower_mark_eV": -6.8, "upper_mark_eV": -0.6}, "Zn 3d": {"electrons_per_atom": 9.9, "centre_eV": -8.02, "lower_mark_eV": -8.3, "upper_mark_eV": -7.5}, "Ga 4s": {"electrons_per_atom": 1.2, "centre_eV": -6.03, "lower_mark_eV": -9.9, "upper_mark_eV": -1.8}, "Ga 4p": {"electrons_per_atom": 2.0, "centre_eV": -3.8, "lower_mark_eV": -8.7, "upper_mark_eV": -0.9}}, "states_at_the_fermi_level_per_eV_per_atom": 0.3, "mean_states_per_eV_per_atom_in_ranges_from_the_fermi_level": {"−1.5 to 0 eV": 0.36, "−0.3 to 0 eV": 0.27, "0 to 0.3 eV": 0.33, "0 to 1.5 eV": 0.42}, "shares_at_the_fermi_level_percent": {"Ga 4p": 52, "Y 4d": 21, "Ga 4s": 20, "the rest": 6}, "states_at_the_fermi_level_per_eV_per_atom_of_its_element": {"Y 4d": 0.39, "Zn 3d": 0.012, "Ga 4s": 0.082, "Ga 4p": 0.21}}, "structure": {"cell": {"a": 4.246, "c": 12.315}, "sites": [["Y", "2g", 0, 0, 0.3232], ["Zn", "1a", 0, 0, 0], ["Ga", "1c", 0.5, 0.5, 0], ["Ga", "2e", 0, 0.5, 0.5], ["Ga", "2h", 0.5, 0.5, 0.3465], ["Ga", "4i", 0, 0.5, 0.1441]], "relaxed_in": "r²SCAN", "starting_structure": "a calculated one from the Alexandria database"}, "ground_state": {"method": "r²SCAN", "program": "our DFT code", "energy_above_hull_meV_per_atom": 110, "magnetic_order": "none"}, "notes_on_the_results": {"notes": ["Within 1.5 eV of the Fermi level the density of states, per eV and atom and averaged over about 0.1 eV, is highest (0.55) at +1.15 eV. Within 1.5 eV of the Fermi level it is lowest (0.25) at −0.25 eV."]}, "run_times": {"this_property": ["Our DFT code, r²SCAN single point with density of states (12 atoms, 243 k-points, 1,536-point k-mesh for the density of states): 11 s on 16 vCPUs (AMD EPYC)."]}}